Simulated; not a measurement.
{"formula": "C18H32N8O2", "space_group": "P-1", "property": "spin–orbit splittings at the band edges", "method": {"name": "r²SCAN with spin–orbit coupling", "program": "dft", "known_error": "In our tests on 11 semiconductors with no atom heavier than tellurium, r²SCAN's split-off energies were typically 5% under the measured ones (in Carrier and Wei, arXiv:cond-mat/0403409), while its gaps are usually too narrow, and its spin splittings have had only one test against measurement (Sakano et al., arXiv:1205.3005)."}, "notes": ["The bands, and so the gap, were made self-consistent with spin–orbit coupling, with no atom moved.", "The crystal has an inversion, which with time reversal keeps every level twofold, so no band's spins are split.", "Coordinates of k are in the reciprocal axes of the conventional cell.", "The remaining notes are on the crystal's structure and ground state.", "In a crystal of molecules, the gap in r²SCAN+rVV10 was typically 35 to 45% narrower than by G₀W₀ in our tests."], "structure": {"cell": {"a": 7.487, "b": 8.26, "c": 8.736, "alpha": 101.66, "beta": 102.62, "gamma": 101.91}, "sites": [["C", "2i", 0.0212, 0.1601, 0.2071], ["C", "2i", 0.0947, 0.0165, 0.2595], ["C", "2i", 0.1744, 0.2948, 0.18], ["C", "2i", 0.2251, 0.857, 0.6297], ["C", "2i", 0.2737, 0.7464, 0.4915], ["C", "2i", 0.3426, 0.4989, 0.8824], ["C", "2i", 0.3781, 0.6229, 0.0395], ["C", "2i", 0.3918, 0.9277, 0.7796], ["C", "2i", 0.4512, 0.3848, 0.8452], ["H", "2i", 0.0169, 0.0834, 0.7268], ["H", "2i", 0.0524, 0.2934, 0.4436], ["H", "2i", 0.0952, 0.889, 0.9037], ["H", "2i", 0.0952, 0.6456, 0.6987], ["H", "2i", 0.1178, 0.3976, 0.1448], ["H", "2i", 0.1572, 0.9554, 0.1697], ["H", "2i", 0.1534, 0.6946, 0.3836], ["H", "2i", 0.1793, 0.9627, 0.5907], ["H", "2i", 0.2054, 0.0673, 0.3748], ["H", "2i", 0.2285, 0.2362, 0.0822], ["H", "2i", 0.2932, 0.3494, 0.2896], ["H", "2i", 0.3214, 0.6402, 0.5284], ["H", "2i", 0.3592, 0.0081, 0.8797], ["H", "2i", 0.3893, 0.8218, 0.4577], ["H", "2i", 0.4398, 0.8239, 0.8212], ["H", "2i", 0.5077, 1.008, 0.7505], ["O", "2i", 0.2762, 0.7174, 0.0674], ["N", "2i", 0.0574, 0.7514, 0.6655], ["N", "2i", 0.2019, 0.4745, 0.749], ["N", "2i", 0.2236, 0.3503, 0.6353], ["N", "2i", 0.3723, 0.2934, 0.6899]], "relaxed_in": "r²SCAN+rVV10", "starting_structure": "a measured one from the Crystallography Open Database"}, "values": {"r²SCAN_gap_without_the_coupling_eV": 2.7, "r²SCAN_gap_with_the_coupling_eV": 2.7, "valence_top_at": "zone-boundary point k = (0, 0.5, −0.5)", "conduction_bottom_at": "zone-boundary point k = (0, 0.5, −0.5)", "valence_spin_splitting_meV": 0, "valence_spin_splitting_coefficient_α_eV_Å": 0, "conduction_spin_splitting_meV": 0, "conduction_spin_splitting_coefficient_α_eV_Å": 0}, "ground_state": {"method": "r²SCAN+rVV10", "program": "dft", "energy_above_hull_meV_per_atom": 167, "magnetic_order": "none"}, "notes_on_the_results": {"notes": ["Without the coupling, the valence edge at the zone-boundary point k = (0, 0.5, −0.5) has three levels within 158 meV. With it, the second pair of levels there lies 116 meV lower than the first, and the third 158 meV lower. The closest fit to one threefold level has a split-off energy of under 1 meV. That doesn't count as a value, since unrelated levels can fit so small an energy by chance.", "Without the coupling, the conduction edge isn't a threefold level that lies clear of the other bands, so it gets no split-off energy."]}, "run_times": {"this_property": ["r²SCAN single point, 2 runs (60 atoms): 10 s (3×3×3 k-mesh) and 19 s (96 k-points) on 16 vCPUs (Intel Xeon).", "r²SCAN single point with band energies, 2 runs (60 atoms, 3×3×3 k-mesh): 14 s (bands at 24 k-points) and 52 s (bands at 92 k-points) on 16 vCPUs (Intel Xeon).", "r²SCAN+SOC single point with band energies (60 atoms, 3×3×3 k-mesh, with a search for the band edges over many further k-points): 67 s on 16 vCPUs (Intel Xeon).", "Together these used 43 vCPU-minutes."]}}